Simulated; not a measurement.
{"material": "amorphous Be₀.₉Hf₀.₁O₁.₁ on Si", "family": "amorphous insulators on silicon, germanium and other cubic channels", "design": {"channel": "Si", "host": "Be", "guest": "Hf", "share": 0.1, "nitrogen": 0}, "what": "one periodic stack of amorphous Be₀.₉Hf₀.₁O₁.₁ and Si(001), with two interfaces", "formula": "Be67Hf7O97Si88", "method": "A stack is periodic, with two abrupt interfaces on Si(001), and has no native oxide, interlayer, hydrogen or fixed charge. The insulator has just enough extra anions to take the electrons of the faces' cut bonds. The insulator was melted and quenched between the faces by the learned potential PET-MAD, with every mass set to 25 u, under restraints that keep the channel whole, its back bonds free of anions, the anions apart and the film unpolarised. Then r²SCAN relaxed it for up to about eight steps at one k-point, with the channel's inner planes held, and lined up the two sides by the potentials at their atoms. The insulator's edges are medians over 6 cells of the glass alone, which PET-MAD quenched and r²SCAN relaxed. They are from PBE0 with 1/ε∞ of exact exchange, in one snapshot of PET-MAD's zero-point and 300 K vibrations. The channel's edges are HSE06's at r²SCAN's lattice, with the valence edge raised as spin–orbit coupling raises r²SCAN's. The code is our DFT code, but for the channel's lattice and spin–orbit shift and the glass's ε∞, which are VASP's.", "check_against_measurements": {"summary": "This method failed its check, against internal photoemission from one group on 12 channels and photoemission from seven groups on silicon. Between channels, a change in the insulator's conduction edge over the channel's valence edge was 0.68 eV off (root mean square), where 0.5 was allowed and predicting no change gives 0.70. A change of insulator was 0.69 eV off for electrons, against 0.64, and 0.87 for holes, against 0.92. Without silica, both were about twice as far off as predicting no change. Against internal photoemission, the conduction edges of insulators other than silica lay 0.5 eV too low on silicon, on average, and 0.5 eV too high on germanium. Barriers for holes were 0.7 eV too high on average, and Al₂O₃'s and HfO₂'s on silicon 0.9 to 2.3 eV too high. Nine of the alloy channels weren't compared, SiGe among them. The channel's gap, which the barrier for electrons subtracts, is unchecked, as are the density, the permittivity and the bonds.", "properties": {}}, "caveats": ["The potential feels no long-range field, and it sets where the ions near the interface end up, and so the interface's dipole. Melting eight pairs again in r²SCAN moved their mean barriers by up to 0.7 eV, and the standard errors leave that out.", "A stack has a gap if r²SCAN gives it over 0.3 eV at its one k-point. The others are averaged in, and the mean is unsound if they are the majority.", "By our own rule, a cell is partly crystallised if its cations' strongest Bragg peak is over half a perfect crystal's. Glassy ones have 0.15 to 0.4 of it, and some lie between.", "The hybrid's gaps of these glasses can miss those of real films by about 2 eV either way. Silica's is 9.9 eV against a measured 8.9 (Afanas'ev and Stesmans, 2000)."], "this_stack": {"electron_barrier_ev": 2.508, "hole_barrier_ev": 4.04, "r2scan_gap_at_one_k_point_ev": 1.233}, "mean_of_all_stacks": {"electron_barrier_ev": 2.727, "hole_barrier_ev": 3.819, "percent_with_a_gap": 80.0}, "partly_crystallised": false, "strongest_bragg_peak_of_the_cations": 0.185, "mean_atom_of_the_channel_faces": {"bonds_to_insulator_anions": 2.0, "bonds_to_insulator_cations": 0.0, "bonds_along_the_face": 0.0, "share_with_under_four_bonds": 0.0}, "largest_force_left_ev_angstrom": 0.088, "quench_ps": 15.3, "structure_from_learned_potential": {"lattice_angstrom": [[10.88, 0.0, 0.0], [0.0, 10.88, 0.0], [0.0, 0.0, 29.408]], "sites_fractional": [["Si", 0.0452, 0.0037, 0.4684], ["Si", 0.227, 0.236, 0.4575], ["Si", 0.0162, 0.5331, 0.4658], ["Si", 0.2457, 0.7201, 0.462], ["Si", 0.5038, 0.0123, 0.4561], ["Si", 0.7308, 0.1943, 0.4679], ["Si", 0.5182, 0.5107, 0.4612], ["Si", 0.7036, 0.7353, 0.4599], ["Si", 0.1108, 0.3798, 0.4178], ["Si", 0.3753, 0.1353, 0.4129], ["Si", 0.1367, 0.8664, 0.4176], ["Si", 0.3778, 0.613, 0.414], ["Si", 0.6366, 0.3636, 0.4221], ["Si", 0.8821, 0.1038, 0.4219], ["Si", 0.6107, 0.8719, 0.4106], ["Si", 0.8703, 0.6349, 0.4195], ["Si", 0.9923, 0.245, 0.3725], ["Si", 0.2518, 0.0001, 0.3701], ["Si", 0.9991, 0.7519, 0.3713], ["Si", 0.244, 0.4938, 0.37], ["Si", 0.5065, 0.2562, 0.3701], ["Si", 0.7508, 0.9955, 0.3706], ["Si", 0.4916, 0.7442, 0.367], ["Si", 0.7536, 0.498, 0.3731], ["Si", 0.125, 0.125, 0.3237], ["Si", 0.375, 0.375, 0.3237], ["Si", 0.125, 0.625, 0.3237], ["Si", 0.375, 0.875, 0.3237], ["Si", 0.625, 0.125, 0.3237], ["Si", 0.875, 0.375, 0.3237], ["Si", 0.625, 0.625, 0.3237], ["Si", 0.875, 0.875, 0.3237], ["Si", 0.0, 0.0, 0.2775], ["Si", 0.25, 0.25, 0.2775], ["Si", 0.0, 0.5, 0.2775], ["Si", 0.25, 0.75, 0.2775], ["Si", 0.5, 0.0, 0.2775], ["Si", 0.75, 0.25, 0.2775], ["Si", 0.5, 0.5, 0.2775], ["Si", 0.75, 0.75, 0.2775], ["Si", 0.125, 0.375, 0.2312], ["Si", 0.375, 0.125, 0.2312], ["Si", 0.125, 0.875, 0.2312], ["Si", 0.375, 0.625, 0.2312], ["Si", 0.625, 0.375, 0.2312], ["Si", 0.875, 0.125, 0.2312], ["Si", 0.625, 0.875, 0.2312], ["Si", 0.875, 0.625, 0.2312], ["Si", 0.0, 0.25, 0.185], ["Si", 0.25, 0.0, 0.185], ["Si", 0.0, 0.75, 0.185], ["Si", 0.25, 0.5, 0.185], ["Si", 0.5, 0.25, 0.185], ["Si", 0.75, 0.0, 0.185], ["Si", 0.5, 0.75, 0.185], ["Si", 0.75, 0.5, 0.185], ["Si", 0.125, 0.125, 0.1387], ["Si", 0.375, 0.375, 0.1387], ["Si", 0.125, 0.625, 0.1387], ["Si", 0.375, 0.875, 0.1387], ["Si", 0.625, 0.125, 0.1387], ["Si", 0.875, 0.375, 0.1387], ["Si", 0.625, 0.625, 0.1387], ["Si", 0.875, 0.875, 0.1387], ["Si", 0.0073, 0.997, 0.0956], ["Si", 0.2466, 0.2568, 0.0908], ["Si", 0.003, 0.4988, 0.0897], ["Si", 0.2549, 0.747, 0.0909], ["Si", 0.4994, 0.0019, 0.0904], ["Si", 0.7502, 0.2518, 0.0917], ["Si", 0.5041, 0.4974, 0.092], ["Si", 0.7476, 0.751, 0.0931], ["Si", 0.1275, 0.3793, 0.0381], ["Si", 0.3764, 0.1363, 0.0454], ["Si", 0.1357, 0.8836, 0.0477], ["Si", 0.3823, 0.6204, 0.0442], ["Si", 0.6349, 0.3825, 0.0431], ["Si", 0.8874, 0.1252, 0.0518], ["Si", 0.6253, 0.8735, 0.0443], ["Si", 0.8766, 0.6309, 0.0473], ["Si", 0.0173, 0.2218, 0.9984], ["Si", 0.236, 0.029, 0.9996], ["Si", 0.987, 0.7794, 0.0066], ["Si", 0.2817, 0.4853, 0.9923], ["Si", 0.4865, 0.2781, 0.9995], ["Si", 0.7833, 0.9834, 0.0078], ["Si", 0.5272, 0.7223, 0.9975], ["Si", 0.7469, 0.5272, 0.9953], ["Hf", 0.4294, 0.9132, 0.9111], ["Be", 0.4737, 0.282, 0.6087], ["O", 0.5774, 0.4256, 0.9015], ["Be", 0.016, 0.0662, 0.7339], ["O", 0.2851, 0.4615, 0.6575], ["O", 0.1006, 0.9782, 0.7048], ["Be", 0.9813, 0.4782, 0.7268], ["Hf", 0.8823, 0.46, 0.6256], ["O", 0.1151, 0.3501, 0.8138], ["O", 0.6349, 0.6233, 0.9823], ["Be", 0.1506, 0.2543, 0.5501], ["Be", 0.3658, 0.3612, 0.5282], ["O", 0.6565, 0.4964, 0.7754], ["O", 0.9854, 0.9579, 0.8231], ["O", 0.3422, 0.3366, 0.8552], ["O", 0.192, 0.1415, 0.6603], ["O", 0.7945, 0.9173, 0.6574], ["Be", 0.918, 0.7357, 0.7586], ["O", 0.7818, 0.1878, 0.5213], ["O", 0.0517, 0.7148, 0.9646], ["Be", 0.8407, 0.1425, 0.9311], ["Be", 0.5227, 0.9717, 0.7059], ["Be", 0.0419, 0.8196, 0.5444], ["Be", 0.5221, 0.6812, 0.6227], ["Be", 0.9038, 0.6206, 0.8457], ["O", 0.1232, 0.5317, 0.7174], ["O", 0.914, 0.6228, 0.7184], ["Be", 0.7889, 0.9122, 0.7104], ["Be", 0.2403, 0.6793, 0.5551], ["O", 0.5755, 0.0158, 0.9043], ["Be", 0.2345, 0.605, 0.738], ["O", 0.4008, 0.3702, 0.5791], ["O", 0.3431, 0.9805, 0.8569], ["O", 0.6651, 0.1222, 0.5961], ["Be", 0.3985, 0.5413, 0.6675], ["Be", 0.668, 0.8722, 0.6378], ["O", 0.2944, 0.5614, 0.5722], ["O", 0.6858, 0.3139, 0.8243], ["Hf", 0.6752, 0.4943, 0.8445], ["O", 0.1594, 0.8243, 0.8442], ["Be", 0.8162, 0.8434, 0.538], ["O", 0.091, 0.7581, 0.6677], ["Be", 0.3458, 0.8217, 0.7629], ["O", 0.782, 0.0882, 0.7918], ["O", 0.3317, 0.1553, 0.7962], ["Be", 0.1539, 0.5326, 0.8952], ["O", 0.7587, 0.6535, 0.8576], ["O", 0.3418, 0.5313, 0.7621], ["Hf", 0.1741, 0.0094, 0.8246], ["O", 0.367, 0.925, 0.5812], ["O", 0.4587, 0.106, 0.7154], ["O", 0.1354, 0.7549, 0.5751], ["O", 0.5401, 0.9506, 0.6483], ["O", 0.9059, 0.1501, 0.7181], ["O", 0.9177, 0.2583, 0.8531], ["Be", 0.407, 0.0328, 0.8107], ["O", 0.9628, 0.3842, 0.6805], ["O", 0.7956, 0.5694, 0.5763], ["O", 0.6129, 0.1031, 0.476], ["Be", 0.6043, 0.8089, 0.7434], ["O", 0.7181, 0.8194, 0.504], ["O", 0.6577, 0.9525, 0.7323], ["O", 0.3107, 0.9819, 0.9559], ["Be", 0.9928, 0.1427, 0.8712], ["Be", 0.6121, 0.4346, 0.6658], ["O", 0.9527, 0.5038, 0.5142], ["O", 0.3016, 0.7572, 0.5133], ["O", 0.0173, 0.586, 0.8931], ["Be", 0.1767, 0.8454, 0.6932], ["O", 0.8769, 0.4707, 0.8425], ["O", 0.6128, 0.7368, 0.7929], ["O", 0.947, 0.8088, 0.8871], ["Be", 0.3342, 0.0657, 0.5821], ["O", 0.4479, 0.4623, 0.5069], ["O", 0.8156, 0.4772, 0.9494], ["Be", 0.261, 0.4426, 0.604], ["O", 0.8819, 0.8799, 0.9902], ["Be", 0.6413, 0.3449, 0.7749], ["Be", 0.3628, 0.5866, 0.8102], ["O", 0.8125, 0.959, 0.568], ["O", 0.1421, 0.1167, 0.4678], ["Be", 0.5018, 0.7299, 0.8281], ["Be", 0.8772, 0.9628, 0.6167], ["O", 0.7258, 0.214, 0.9013], ["O", 0.5523, 0.8154, 0.8659], ["O", 0.6716, 0.243, 0.7366], ["O", 0.8315, 0.3016, 0.5949], ["O", 0.165, 0.3365, 0.5948], ["O", 0.1086, 0.1276, 0.7683], ["Be", 0.6229, 0.3018, 0.9179], ["Be", 0.7735, 0.2231, 0.848], ["O", 0.0486, 0.9551, 0.5224], ["O", 0.4588, 0.7664, 0.952], ["O", 0.2061, 0.1191, 0.5731], ["Be", 0.7881, 0.1648, 0.7477], ["Be", 0.1951, 0.2122, 0.6164], ["O", 0.962, 0.7015, 0.8064], ["O", 0.5498, 0.0202, 0.8118], ["Be", 0.9668, 0.3623, 0.8126], ["Be", 0.0836, 0.7066, 0.6199], ["O", 0.9365, 0.2513, 0.9519], ["Be", 0.6567, 0.0248, 0.7799], ["Be", 0.8901, 0.2463, 0.5508], ["Be", 0.0151, 0.8108, 0.8386], ["O", 0.1243, 0.3861, 0.8995], ["O", 0.0106, 0.0138, 0.6139], ["O", 0.5965, 0.3242, 0.6327], ["Be", 0.372, 0.7792, 0.6928], ["O", 0.4881, 0.5688, 0.8424], ["Be", 0.8861, 0.9318, 0.8757], ["Be", 0.1385, 0.276, 0.7712], ["Be", 0.0411, 0.6314, 0.6834], ["O", 0.2946, 0.9548, 0.7712], ["O", 0.6156, 0.6185, 0.4758], ["O", 0.552, 0.2222, 0.9535], ["O", 0.7466, 0.0708, 0.9649], ["O", 0.1262, 0.1243, 0.9843], ["Be", 0.3861, 0.2787, 0.8082], ["O", 0.5417, 0.5757, 0.5883], ["O", 0.1341, 0.6257, 0.477], ["O", 0.4183, 0.6819, 0.6571], ["Be", 0.0632, 0.0666, 0.5643], ["Be", 0.9346, 0.2898, 0.7167], ["Be", 0.2029, 0.4146, 0.697], ["Be", 0.0959, 0.0356, 0.655], ["O", 0.2572, 0.7435, 0.7286], ["Be", 0.1739, 0.2974, 0.8587], ["Be", 0.8931, 0.6102, 0.5417], ["O", 0.2623, 0.5396, 0.9401], ["Be", 0.6942, 0.7747, 0.8431], ["Hf", 0.3952, 0.4722, 0.8931], ["O", 0.2203, 0.2984, 0.728], ["Hf", 0.2674, 0.1034, 0.7239], ["O", 0.7397, 0.5067, 0.6662], ["O", 0.4805, 0.3246, 0.7691], ["O", 0.3049, 0.9018, 0.6707], ["Be", 0.6487, 0.6289, 0.7609], ["Be", 0.4331, 0.5141, 0.5643], ["O", 0.4314, 0.1453, 0.6076], ["Be", 0.5315, 0.2146, 0.7356], ["O", 0.3905, 0.3818, 0.9751], ["Be", 0.8552, 0.9559, 0.7986], ["Be", 0.0019, 0.7138, 0.9172], ["Be", 0.5487, 0.0723, 0.6184], ["O", 0.5012, 0.4731, 0.6955], ["Be", 0.616, 0.9551, 0.8551], ["Be", 0.7008, 0.254, 0.6089], ["O", 0.9222, 0.7497, 0.5386], ["Be", 0.6393, 0.1125, 0.9331], ["O", 0.1339, 0.1519, 0.8656], ["O", 0.8725, 0.8724, 0.7506], ["O", 0.7581, 0.9065, 0.8429], ["O", 0.9389, 0.3696, 0.7602], ["Be", 0.4418, 0.4446, 0.7419], ["Be", 0.3967, 0.9114, 0.6319], ["Be", 0.3688, 0.8771, 0.5317], ["O", 0.0141, 0.5842, 0.6299], ["O", 0.2561, 0.2905, 0.5092], ["O", 0.4679, 0.8391, 0.7284], ["O", 0.3657, 0.7383, 0.8087], ["O", 0.0168, 0.1986, 0.5437], ["Be", 0.7424, 0.0762, 0.5566], ["O", 0.2592, 0.5848, 0.857], ["O", 0.6819, 0.7006, 0.7176], ["Be", 0.6737, 0.631, 0.5867], ["O", 0.4276, 0.9574, 0.4973], ["Be", 0.7781, 0.6158, 0.6979], ["Be", 0.2502, 0.7248, 0.841], ["O", 0.6441, 0.7521, 0.6143], ["O", 0.9099, 0.057, 0.8988], ["Hf", 0.9422, 0.4064, 0.9047]]}, "structure_after_r2scan": {"lattice_angstrom": [[10.88, 0.0, 0.0], [0.0, 10.88, 0.0], [0.0, 0.0, 29.408]], "sites_fractional": [["Si", 0.0417, 0.0044, 0.4673], ["Si", 0.2227, 0.2362, 0.4569], ["Si", 0.0135, 0.5337, 0.4663], ["Si", 0.2434, 0.7186, 0.4617], ["Si", 0.4993, 0.0116, 0.4559], ["Si", 0.7264, 0.1919, 0.4668], ["Si", 0.5168, 0.5101, 0.4612], ["Si", 0.7003, 0.7349, 0.4596], ["Si", 0.1076, 0.3805, 0.4179], ["Si", 0.3735, 0.1368, 0.413], ["Si", 0.1359, 0.8662, 0.4176], ["Si", 0.3772, 0.6125, 0.4141], ["Si", 0.6353, 0.3628, 0.4225], ["Si", 0.8793, 0.1033, 0.4216], ["Si", 0.6077, 0.8713, 0.4107], ["Si", 0.8688, 0.6357, 0.42], ["Si", 0.9915, 0.2442, 0.372], ["Si", 0.2511, 0.0002, 0.37], ["Si", 0.9987, 0.7509, 0.3711], ["Si", 0.2431, 0.4935, 0.3699], ["Si", 0.506, 0.2558, 0.3699], ["Si", 0.7488, 0.9942, 0.3703], ["Si", 0.4907, 0.7433, 0.3667], ["Si", 0.7528, 0.498, 0.3732], ["Si", 0.125, 0.125, 0.3237], ["Si", 0.375, 0.375, 0.3237], ["Si", 0.125, 0.625, 0.3237], ["Si", 0.375, 0.875, 0.3237], ["Si", 0.625, 0.125, 0.3237], ["Si", 0.875, 0.375, 0.3237], ["Si", 0.625, 0.625, 0.3237], ["Si", 0.875, 0.875, 0.3237], ["Si", 0.0, 0.0, 0.2775], ["Si", 0.25, 0.25, 0.2775], ["Si", 0.0, 0.5, 0.2775], ["Si", 0.25, 0.75, 0.2775], ["Si", 0.5, 0.0, 0.2775], ["Si", 0.75, 0.25, 0.2775], ["Si", 0.5, 0.5, 0.2775], ["Si", 0.75, 0.75, 0.2775], ["Si", 0.125, 0.375, 0.2312], ["Si", 0.375, 0.125, 0.2312], ["Si", 0.125, 0.875, 0.2312], ["Si", 0.375, 0.625, 0.2312], ["Si", 0.625, 0.375, 0.2312], ["Si", 0.875, 0.125, 0.2312], ["Si", 0.625, 0.875, 0.2312], ["Si", 0.875, 0.625, 0.2312], ["Si", 0.0, 0.25, 0.185], ["Si", 0.25, 0.0, 0.185], ["Si", 0.0, 0.75, 0.185], ["Si", 0.25, 0.5, 0.185], ["Si", 0.5, 0.25, 0.185], ["Si", 0.75, 0.0, 0.185], ["Si", 0.5, 0.75, 0.185], ["Si", 0.75, 0.5, 0.185], ["Si", 0.125, 0.125, 0.1387], ["Si", 0.375, 0.375, 0.1387], ["Si", 0.125, 0.625, 0.1387], ["Si", 0.375, 0.875, 0.1387], ["Si", 0.625, 0.125, 0.1387], ["Si", 0.875, 0.375, 0.1387], ["Si", 0.625, 0.625, 0.1387], ["Si", 0.875, 0.875, 0.1387], ["Si", 0.0064, 0.9976, 0.0958], ["Si", 0.2452, 0.2571, 0.0912], ["Si", 0.0012, 0.4996, 0.09], ["Si", 0.2536, 0.7478, 0.0913], ["Si", 0.4987, 0.0017, 0.0909], ["Si", 0.7498, 0.2517, 0.092], ["Si", 0.5024, 0.4981, 0.0921], ["Si", 0.7469, 0.7512, 0.0928], ["Si", 0.123, 0.378, 0.0382], ["Si", 0.374, 0.135, 0.0463], ["Si", 0.1338, 0.883, 0.048], ["Si", 0.3789, 0.6207, 0.0442], ["Si", 0.6325, 0.3814, 0.0435], ["Si", 0.8843, 0.1241, 0.0519], ["Si", 0.6217, 0.873, 0.0441], ["Si", 0.8759, 0.6307, 0.0469], ["Si", 0.0154, 0.218, 0.9985], ["Si", 0.2339, 0.0286, 0.0008], ["Si", 0.9853, 0.7809, 0.0063], ["Si", 0.2776, 0.4841, 0.9935], ["Si", 0.4817, 0.2779, 0.0009], ["Si", 0.7804, 0.9817, 0.0083], ["Si", 0.5246, 0.7199, 0.9978], ["Si", 0.7431, 0.5261, 0.9967], ["Hf", 0.4243, 0.9099, 0.9122], ["Be", 0.4653, 0.282, 0.6082], ["O", 0.5689, 0.4238, 0.9014], ["Be", 0.0061, 0.0679, 0.733], ["O", 0.2744, 0.4616, 0.6576], ["O", 0.0848, 0.9773, 0.7031], ["Be", 0.97, 0.4774, 0.7264], ["Hf", 0.8726, 0.4591, 0.6244], ["O", 0.1056, 0.3478, 0.8136], ["O", 0.6333, 0.6229, 0.9821], ["Be", 0.144, 0.2544, 0.5492], ["Be", 0.3585, 0.3634, 0.5276], ["O", 0.6448, 0.4928, 0.7751], ["O", 0.9783, 0.9518, 0.8214], ["O", 0.3355, 0.3335, 0.8543], ["O", 0.1808, 0.1412, 0.6598], ["O", 0.7844, 0.9161, 0.6572], ["Be", 0.9093, 0.7293, 0.7582], ["O", 0.7758, 0.1877, 0.5206], ["O", 0.0532, 0.7239, 0.9634], ["Be", 0.836, 0.1402, 0.9318], ["Be", 0.5107, 0.9693, 0.7059], ["Be", 0.0362, 0.8205, 0.5438], ["Be", 0.5126, 0.6812, 0.6225], ["Be", 0.8916, 0.6194, 0.8455], ["O", 0.1118, 0.5299, 0.7172], ["O", 0.902, 0.6197, 0.7177], ["Be", 0.7773, 0.9056, 0.7102], ["Be", 0.2333, 0.6787, 0.5541], ["O", 0.569, 0.0148, 0.9051], ["Be", 0.2239, 0.6015, 0.7379], ["O", 0.3933, 0.3698, 0.5786], ["O", 0.3368, 0.977, 0.8572], ["O", 0.6541, 0.1215, 0.5944], ["Be", 0.389, 0.5401, 0.6672], ["Be", 0.6578, 0.8733, 0.6371], ["O", 0.2867, 0.5606, 0.5718], ["O", 0.6775, 0.3112, 0.8245], ["Hf", 0.6647, 0.4924, 0.8443], ["O", 0.1507, 0.8206, 0.846], ["Be", 0.8098, 0.8444, 0.5377], ["O", 0.0795, 0.7565, 0.667], ["Be", 0.3293, 0.8196, 0.7627], ["O", 0.7775, 0.076, 0.7872], ["O", 0.3253, 0.1479, 0.7973], ["Be", 0.1476, 0.5297, 0.8968], ["O", 0.7477, 0.6521, 0.8568], ["O", 0.3321, 0.5284, 0.7622], ["Hf", 0.1667, 0.0049, 0.824], ["O", 0.3592, 0.9255, 0.581], ["O", 0.448, 0.1027, 0.7154], ["O", 0.1287, 0.7545, 0.5747], ["O", 0.5299, 0.9509, 0.648], ["O", 0.8978, 0.1518, 0.7163], ["O", 0.9097, 0.2577, 0.8534], ["Be", 0.4096, 0.0462, 0.819], ["O", 0.9516, 0.3855, 0.6802], ["O", 0.7871, 0.5714, 0.5759], ["O", 0.6098, 0.1002, 0.4763], ["Be", 0.5897, 0.8043, 0.7426], ["O", 0.712, 0.8199, 0.5038], ["O", 0.6449, 0.9454, 0.7317], ["O", 0.3097, 0.9805, 0.9571], ["Be", 0.984, 0.141, 0.8707], ["Be", 0.6026, 0.4323, 0.665], ["O", 0.9502, 0.5055, 0.5151], ["O", 0.2982, 0.7568, 0.5132], ["O", 0.011, 0.5834, 0.8956], ["Be", 0.163, 0.8457, 0.6928], ["O", 0.8684, 0.4699, 0.8435], ["O", 0.6001, 0.734, 0.792], ["O", 0.9361, 0.8043, 0.8863], ["Be", 0.3262, 0.066, 0.581], ["O", 0.4438, 0.4631, 0.507], ["O", 0.8094, 0.4728, 0.9505], ["Be", 0.2513, 0.4432, 0.6039], ["O", 0.8785, 0.8795, 0.9898], ["Be", 0.6326, 0.3406, 0.775], ["Be", 0.3531, 0.5831, 0.8107], ["O", 0.8025, 0.9591, 0.5679], ["O", 0.1398, 0.1163, 0.4682], ["Be", 0.4904, 0.7287, 0.8275], ["Be", 0.8669, 0.9635, 0.6163], ["O", 0.7204, 0.2173, 0.9034], ["O", 0.5436, 0.8144, 0.865], ["O", 0.6616, 0.2382, 0.7368], ["O", 0.8231, 0.3004, 0.5941], ["O", 0.1572, 0.336, 0.5944], ["O", 0.0982, 0.1279, 0.7677], ["Be", 0.6171, 0.3039, 0.9205], ["Be", 0.7661, 0.2324, 0.8521], ["O", 0.0421, 0.9555, 0.5215], ["O", 0.4559, 0.7624, 0.9518], ["O", 0.1982, 0.1188, 0.5727], ["Be", 0.7799, 0.1603, 0.7459], ["Be", 0.1866, 0.2115, 0.6159], ["O", 0.9543, 0.6964, 0.8062], ["O", 0.547, 0.0242, 0.8134], ["Be", 0.9582, 0.3619, 0.8127], ["Be", 0.0751, 0.7051, 0.619], ["O", 0.9341, 0.2472, 0.9517], ["Be", 0.6496, 0.0193, 0.779], ["Be", 0.8828, 0.2454, 0.5499], ["Be", 0.0069, 0.8071, 0.8383], ["O", 0.1189, 0.3832, 0.8997], ["O", 0.0, 0.0153, 0.6127], ["O", 0.5887, 0.3218, 0.632], ["Be", 0.3594, 0.7773, 0.6925], ["O", 0.4783, 0.5668, 0.8424], ["Be", 0.8754, 0.9281, 0.8753], ["Be", 0.1292, 0.2738, 0.7709], ["Be", 0.0301, 0.6294, 0.6824], ["O", 0.262, 0.9465, 0.7671], ["O", 0.6136, 0.618, 0.4764], ["O", 0.5456, 0.2207, 0.9546], ["O", 0.7415, 0.0689, 0.9653], ["O", 0.124, 0.1217, 0.9837], ["Be", 0.3752, 0.2757, 0.8073], ["O", 0.5335, 0.5741, 0.5891], ["O", 0.1329, 0.6241, 0.4779], ["O", 0.4092, 0.681, 0.6571], ["Be", 0.0547, 0.0672, 0.5633], ["Be", 0.9242, 0.2906, 0.7163], ["Be", 0.1922, 0.4122, 0.697], ["Be", 0.0826, 0.0374, 0.6542], ["O", 0.246, 0.7384, 0.7273], ["Be", 0.1637, 0.2946, 0.8586], ["Be", 0.8869, 0.6116, 0.5416], ["O", 0.2557, 0.5374, 0.941], ["Be", 0.683, 0.7733, 0.8433], ["Hf", 0.386, 0.4675, 0.8935], ["O", 0.2117, 0.2972, 0.7281], ["Hf", 0.2561, 0.0979, 0.7231], ["O", 0.7294, 0.5046, 0.6651], ["O", 0.4698, 0.3205, 0.7685], ["O", 0.293, 0.902, 0.6704], ["Be", 0.6345, 0.6249, 0.7602], ["Be", 0.4259, 0.5137, 0.5641], ["O", 0.4215, 0.1456, 0.6078], ["Be", 0.5214, 0.2114, 0.7352], ["O", 0.3863, 0.3811, 0.9758], ["Be", 0.8492, 0.9491, 0.7964], ["Be", 0.9971, 0.7142, 0.9172], ["Be", 0.539, 0.0725, 0.618], ["O", 0.4907, 0.4693, 0.6948], ["Be", 0.6106, 0.9549, 0.8562], ["Be", 0.6925, 0.2525, 0.6076], ["O", 0.9159, 0.751, 0.5391], ["Be", 0.6326, 0.1114, 0.9345], ["O", 0.1246, 0.1494, 0.8646], ["O", 0.8607, 0.8629, 0.7499], ["O", 0.7491, 0.9037, 0.8432], ["O", 0.9281, 0.3693, 0.7602], ["Be", 0.4322, 0.4415, 0.7417], ["Be", 0.3856, 0.9127, 0.6318], ["Be", 0.3635, 0.8773, 0.5313], ["O", 0.0056, 0.5825, 0.6289], ["O", 0.25, 0.2909, 0.5089], ["O", 0.4531, 0.8386, 0.7286], ["O", 0.3534, 0.7358, 0.8085], ["O", 0.0101, 0.1996, 0.5429], ["Be", 0.7318, 0.0751, 0.5547], ["O", 0.2506, 0.5817, 0.8577], ["O", 0.6665, 0.6954, 0.7165], ["Be", 0.6646, 0.6316, 0.5864], ["O", 0.4227, 0.9595, 0.4977], ["Be", 0.7653, 0.6121, 0.6975], ["Be", 0.2404, 0.7206, 0.8417], ["O", 0.6334, 0.7533, 0.6136], ["O", 0.9004, 0.0544, 0.8977], ["Hf", 0.9368, 0.4059, 0.9059]]}, "definitions": "The barrier for holes is the channel's valence edge less the insulator's, and that for electrons is the insulator's conduction edge less the channel's. By our own rule, the glass's valence edge passes over one filled level for every 20 anions, which in oxides usually puts it 0.2 to 0.7 eV under the highest, and with nitrogen can put it further. Its conduction edge passes over up to as many empty levels that are spread over fewer than ten atoms.", "run_times": ["r²SCAN and HSE06 on the channel's crystal in our DFT code (8 atoms): 26 s on 16 vCPUs (Intel Xeon).", "melt, quench and vibrations of the glass with PET-MAD, 6 runs (141 atoms): 4,063 to 6,472 s each on 4 vCPUs (AMD EPYC).", "r²SCAN relaxation of the glass in our DFT code, 6 runs (141 atoms): 141 to 442 s each on 16 vCPUs (AMD EPYC, Intel Xeon).", "levels of the glass in our DFT code, once with HSE06 and twice with dielectric-dependent PBE0, 6 runs (141 atoms): 190 to 374 s each on 16 vCPUs (AMD EPYC).", "melt and quench of the insulator on the channel with PET-MAD, 10 runs (259 atoms): 1,436 to 1,662 s each on 16 vCPUs (AMD EPYC).", "r²SCAN relaxation of the stack in our DFT code, 10 runs (259 atoms): 116 to 471 s each on 16 vCPUs (AMD EPYC, Intel Xeon)."]}